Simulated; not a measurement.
{"formula": "Ba20Ru11IrO48", "space_group": "Pm", "property": "refractive index and optical absorption", "method": {"name": "r²SCAN by independent particles, moved to HSE06's gap, without excitons, local fields, phonons or spin–orbit coupling", "program": "dft", "known_error": "We have no test on magnets, and in our tests on 54 other crystals with direct gaps over 1.2 eV, it missed the refractive index measured below the gap by 3% on average."}, "notes": ["Spin–orbit coupling, which is left out, may change the gap and this spectrum.", "The onsets share the error of HSE06's gap. In our one test on a magnet of a 4d or 5d metal HSE06's gap was about 2 eV wider than the measured one, and in 44 magnetic insulators of 3d metals it missed by 0.7 eV on average.", "Coordinates of k are in the reciprocal axes of the conventional cell.", "The remaining notes are on the crystal's structure and ground state.", "The magnetic orders were compared without spin–orbit coupling, which is strong on Ru, and can change which is lowest.", "r²SCAN can choose the wrong magnetic order, or give one to a crystal that really has none."], "caution": "Some of these results are doubtful; see the notes after them.", "structure": {"cell": {"a": 10.917, "b": 5.89, "c": 19.745, "beta": 90.06}, "sites": [["Ba", "1a", 0, 0, 0], ["Ba", "1a", 0.0127, 0, 0.6238], ["Ba", "1a", 0.1524, 0, 0.4306], ["Ba", "1a", 0.1716, 0, 0.8277], ["Ba", "1a", 0.3105, 0, 0.2241], ["Ba", "1a", 0.4992, 0, 0.0086], ["Ba", "1a", 0.5127, 0, 0.3849], ["Ba", "1a", 0.6526, 0, 0.5778], ["Ba", "1a", 0.6704, 0, 0.1805], ["Ba", "1a", 0.8101, 0, 0.7846], ["Ba", "1b", 0.0848, 0.5, 0.2844], ["Ba", "1b", 0.2223, 0.5, 0.6812], ["Ba", "1b", 0.2439, 0.5, 0.0786], ["Ba", "1b", 0.3816, 0.5, 0.8847], ["Ba", "1b", 0.3953, 0.5, 0.5096], ["Ba", "1b", 0.5844, 0.5, 0.724], ["Ba", "1b", 0.7219, 0.5, 0.3277], ["Ba", "1b", 0.7423, 0.5, 0.9307], ["Ba", "1b", 0.8816, 0.5, 0.1236], ["Ba", "1b", 0.8961, 0.5, 0.4994], ["Ru", "1a", 0.3184, 0, 0.5817], ["Ru", "1a", 0.4134, 0, 0.6971], ["Ru", "1a", 0.5035, 0, 0.8242], ["Ru", "1a", 0.8188, 0, 0.4268], ["Ru", "1a", 0.9133, 0, 0.3113], ["Ru", "1a", 1.0033, 0, 0.1843], ["Ru", "1b", 0.0762, 0.5, 0.9272], ["Ru", "1b", 0.3913, 0.5, 0.3249], ["Ru", "1b", 0.5743, 0.5, 0.0818], ["Ru", "1b", 0.8908, 0.5, 0.6845], ["Ru", "1b", 0.9812, 0.5, 0.8117], ["Ir", "1b", 0.4811, 0.5, 0.1962], ["O", "1a", 0.0887, 0, 0.2772], ["O", "1a", 0.2334, 0, 0.6742], ["O", "1a", 0.388, 0, 0.8944], ["O", "1a", 0.4151, 0, 0.5021], ["O", "1a", 0.5888, 0, 0.7313], ["O", "1a", 0.7334, 0, 0.3343], ["O", "1a", 0.8878, 0, 0.1139], ["O", "1a", 0.9158, 0, 0.5064], ["O", "1b", 0.1611, 0.5, 0.8345], ["O", "1b", 0.3073, 0.5, 0.2298], ["O", "1b", 0.4795, 0.5, 1.0018], ["O", "1b", 0.5057, 0.5, 0.3956], ["O", "1b", 0.6609, 0.5, 0.1746], ["O", "1b", 0.8057, 0.5, 0.7775], ["O", "1b", 0.979, 0.5, 0.0065], ["O", "1b", 1.0059, 0.5, 0.6141], ["O", "2c", 0.1005, 0.2336, 0.1494], ["O", "2c", 0.1803, 0.2709, 0.9595], ["O", "2c", 0.2143, 0.2294, 0.5495], ["O", "2c", 0.2927, 0.2667, 0.3587], ["O", "2c", 0.3896, 0.2241, 0.7707], ["O", "2c", 0.4401, 0.234, 0.6248], ["O", "2c", 0.4557, 0.2594, 0.1231], ["O", "2c", 0.5036, 0.2741, 0.2712], ["O", "2c", 0.6008, 0.2332, 0.8592], ["O", "2c", 0.6793, 0.2724, 0.0495], ["O", "2c", 0.7149, 0.2294, 0.4591], ["O", "2c", 0.7934, 0.2666, 0.6497], ["O", "2c", 0.8896, 0.2241, 0.2377], ["O", "2c", 0.9402, 0.2341, 0.3836], ["O", "2c", 0.9547, 0.2659, 0.8839], ["O", "2c", 1.0049, 0.276, 0.738]], "relaxed_in": "r²SCAN", "starting_structure": "a guess, made by putting other elements into another crystal's structure, and relaxing or resizing it with learned potentials"}, "values": {"refractive_index_at_long_wavelengths": 2.29, "electronic_permittivity": 5.23, "refractive_index_at_589_nm": 2.54, "refractive_index_at_589_nm_by_polarisation": {"along b": 2.3, "along a": 2.48, "along c": 2.81}, "birefringence_at_long_wavelengths": 0.268, "birefringence_at_589_nm": 0.507, "abbe_number": null, "onset_of_direct_absorption_at_1_per_μm_eV": 1.73, "onset_above_band_gap_eV": 0.21, "onset_of_direct_absorption_at_10_per_μm_eV": 2.63, "direct_absorption_at_589_nm_per_μm": 1.5, "efficiency_of_an_ideal_solar_cell_0.5_μm_thick_by_direct_absorption_percent": 20.5}, "ground_state": {"method": "r²SCAN", "program": "dft", "energy_above_hull_meV_per_atom": 0, "magnetic_order": "ferrimagnetic"}, "notes_on_the_results": {"notes": ["Every transition is moved up by 1.23 eV, which makes the least direct gap 1.54 eV, as in HSE06. That is also its band gap, to within 0.02 eV.", "The transition across r²SCAN's least direct gap, at the zone-boundary point k = (0.5, 0, −0.5), is forbidden or nearly so: its Kane energy 2|p|²/m is under 0.01 eV. The first transition at that point whose mean Kane energy is 1 eV or more lies 1.68 eV higher.", "Some polarisation reaches 1 per μm at 1.72 eV, and each has done so by 1.86 eV. But they don't all reach it at once until 2.07 eV.", "Up to 9 eV, the mean ε₂, smoothed by 0.1 eV, has peaks of 4.5 at 3.1 eV, 2.8 at 4.3 eV, 5.9 at 7.1 eV and 5.8 at 8.2 eV.", "Light of 589 nm lies above the direct gap, so the index there is the real part of a complex one, which we haven't tested and which can change fast with the wavelength. The mean index rises by 0.2458 from 656 to 486 nm, for an Abbe number of 6.3, which doesn't count, since the crystal absorbs at or near those wavelengths.", "Sunlight (AM1.5G) offers 28.1 mA/cm² above the band gap of 1.53 eV, of which a film 500 nm thick on a mirror, with no reflection at its front, absorbs 18.3. With only the radiative loss of a perfect absorber with that gap, a film's efficiency would be 20.5%. That is as uncertain as the absorption near the edge.", "The shift exceeds the gap that it corrects, so the strength of the absorption near the edge is uncertain. Where that absorption is strong, the index is uncertain too, even at long wavelengths. In a magnet one shift for all transitions is crude, and those within an ion's own shell, which colour many such crystals, are missing. If p, d or f levels of Ir form a band edge, spin–orbit coupling mixes them, which can brighten a weak or forbidden transition, though not one that parity forbids, and can shrink the spread between polarisations.", "HSE06 can hold up moments and open a false gap in a compound of a 4d or 5d metal that is really a metal, as many ruthenates and molybdates are.", "The remaining notes are on the crystal's structure and ground state.", "The ground state's band edges weren't searched for again with spin–orbit coupling, so its gap with that may be too wide.", "Without a U, the gap in r²SCAN of a compound with moments on an open d shell can be several times too narrow."]}, "run_times": {"this_property": ["HSE06 single point with band energies (80 atoms, 4 k-points, bands at 2 k-points, spin-polarised): 3.3 min on 32 vCPUs (Intel Xeon).", "r²SCAN single point with independent-particle optics (80 atoms, 40 k-points, 20-point k-mesh for the optics, 760 bands, k·p interpolation between the k-points, spin-polarised): 31 min on 16 vCPUs (Intel Xeon).", "r²SCAN single point with independent-particle optics (80 atoms, 40 k-points, 1 k-point for the optics, 252 empty bands, spin-polarised): 38 min on 16 vCPUs (Intel Xeon).", "Together these used 20 vCPU-hours."]}}